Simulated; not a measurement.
{"material": "amorphous SiO₂/largely crystalline HfO₂ with an oxide layer of 50% Be and 50% Ga", "family": "dipole layers between amorphous silica and largely crystalline hafnia", "design": {"dopant": "Be", "codopant": "Ga", "share": 50}, "added_cations_1e14_per_cm2": {"Be": 3.63, "Ga": 3.63}, "method": "Learned potentials made this structure. NEP89 quenched the two films, and PET-MAD relaxed them, and then, with every mass set to 25 u, melted the middle of the stack at 5000 K, held it at 3200 K for 4.5 ps, cooled it to 1400 K in 9 ps and then to 100 K, and relaxed it. r²SCAN at 500 eV (PAW, Γ point, dipole correction) then relaxed it for up to 12 steps, towards 0.12 eV/Å. Atoms tagged 0 stayed where the potentials put them, and those tagged 2 moved as one body. The undoped stacks' and crystalline oxides' values were calculated beforehand in the DFT code, with the same PAW files. A threshold shift is the vacuum step of a blank, which is the same stack with a layer of HfO₂, less this stack's.", "check_against_measurements": "This method missed its check: for six elements, differences between mean shifts were 0.32 V off, where 0.25 was allowed and predicting no change gives 0.44. That supports a large change's direction, and not its size. The other quantities are unchecked. No measured shift was compared for Be. No measured shift was compared for Ga.", "limits": "There is no silicon channel, gate metal or fixed charge, and the layer was put at the interface by hand. The potentials have no explicit long-range electrostatics. PET-MAD's energies favour large dipoles more than r²SCAN's do, so it probably exaggerates differences between layers. The slab's free faces can set its gap. The melt's height is fixed by an assumed volume for each oxide, which the added thickness mostly repeats.", "note": "This is one small glass. Its step scatters from glass to glass by 0.6 to 1.2 V, depending on the layer, so only the mean of many is a prediction. A state's shares are as the DFT code divides it among the atoms, and another division would give other shares.", "zero_of_the_shifts": "The blank only adds HfO₂ to HfO₂, which should shift nothing, yet its vacuum step lies 0.26 ± 0.05 V from that of the stack with no layer, for an unknown cause. So the zero of these shifts is unsure by about that much, and those from the blank were mostly more negative than the measured ones.", "threshold_shift_of_all_cells_V": {"mean": 0.03, "standard_error": 0.076, "cells": 126, "mean_from_the_stack_with_no_layer": 0.293}, "r2SCAN": {"vacuum_step_hafnia_less_silica_eV": -1.395, "slab_gap_eV": 3.599, "highest_filled_state_shares": {"O": 0.94, "Si": 0.03, "Hf": 0.01, "Be": 0.02, "Ga": 0.0}, "lowest_empty_state_shares": {"O": 0.4, "Si": 0.0, "Hf": 0.6, "Be": 0.0, "Ga": 0.0}, "threshold_shift_V": 0.119, "largest_force_left_eV_per_angstrom": 0.065, "dopants": {"Be": {"effective_coordination_number": 3.15, "oxygen_bond_angstrom": 1.596, "share_of_its_oxygens_on_Si": 0.5, "share_of_its_oxygens_on_Hf": 0.42}, "Ga": {"effective_coordination_number": 4.0, "oxygen_bond_angstrom": 1.878, "share_of_its_oxygens_on_Si": 0.6, "share_of_its_oxygens_on_Hf": 0.33}}, "Si_O_Si_bridges": 40, "oxygens_on_one_Si": 16, "O_O_bonds": 0}, "structure_from_the_learned_potentials": {"cell_angstrom": [10.5, 10.5, 28.0], "elements": "O O O O O O Si O Si Si Si O O O O O Si Si Si O O O O O O Si Si Si O O O Si O O O O Si O O O O Si O O O O Si Si O O Si Si O O Si O O O O O Si Si Si Si O O O Si O O O Si O O Hf O O Hf Hf Hf O O O Hf O O O O Hf O O O Hf O O Hf O O O O Hf O Hf O O Hf O O O O O O Hf Hf Hf O Hf Hf O O O Hf Hf O Hf O O O Hf O Hf O O O O O O O O Hf Hf O O Hf O O Be Ga Be Ga Ga O Be O O O O O Ga Be O O", "tags": "010001100100101110101101100111011110100001101111011100001100000110101010222211121121122122122121222111221222211122111111122211121211212121222211111111111111111111", "positions_angstrom": [[2.609, 7.785, 8.202], [6.434, 6.447, 12.014], [5.663, 5.964, 8.419], [4.306, 8.141, 6.254], [8.296, 1.01, 6.09], [5.377, 9.411, 12.512], [5.84, 6.176, 13.497], [8.242, 5.737, 7.414], [5.286, 4.387, 8.352], [6.183, 3.174, 13.441], [10.488, 8.053, 6.368], [6.395, 3.799, 7.343], [2.192, 4.559, 9.648], [2.153, 3.563, 5.634], [5.216, 3.862, 9.855], [1.287, 9.752, 9.352], [1.224, 5.514, 10.572], [8.825, 5.439, 5.927], [1.278, 8.168, 9.006], [3.838, 4.085, 7.69], [4.52, 1.375, 9.914], [1.799, 5.541, 12.086], [0.274, 1.742, 5.923], [5.362, 4.632, 13.53], [6.551, 10.399, 10.35], [6.728, 1.001, 6.42], [0.624, 3.317, 6.168], [0.237, 10.369, 12.374], [7.779, 6.832, 9.75], [10.025, 0.191, 10.915], [6.477, 1.127, 8.048], [5.578, 0.373, 9.179], [7.704, 3.421, 13.948], [7.448, 0.512, 12.855], [3.332, 2.939, 11.686], [6.797, 8.0, 7.438], [0.913, 3.576, 9.275], [1.538, 8.068, 5.85], [9.853, 0.628, 8.118], [2.889, 5.972, 6.178], [6.051, 10.086, 5.996], [4.215, 8.714, 13.369], [0.996, 1.994, 9.709], [4.785, 4.361, 5.274], [0.185, 8.741, 12.759], [10.427, 4.54, 10.218], [4.736, 2.697, 10.869], [0.246, 0.513, 9.493], [9.567, 6.902, 5.63], [7.978, 9.084, 14.567], [6.785, 9.947, 11.893], [1.583, 5.457, 15.185], [9.976, 4.324, 5.598], [4.895, 9.647, 8.318], [7.15, 6.618, 8.231], [6.222, 2.207, 5.436], [1.735, 0.55, 12.335], [1.132, 7.136, 10.287], [7.487, 4.775, 5.164], [0.604, 3.731, 7.722], [3.409, 4.463, 6.156], [5.507, 8.925, 7.0], [6.265, 3.812, 5.723], [7.791, 7.092, 11.377], [2.951, 8.517, 12.395], [0.049, 7.833, 8.019], [8.958, 10.028, 17.285], [2.859, 7.511, 6.618], [9.033, 6.641, 12.344], [9.984, 9.557, 6.018], [5.964, 2.634, 11.921], [9.77, 0.587, 6.511], [8.852, 3.576, 20.822], [1.859, 8.827, 20.828], [7.102, 10.24, 21.307], [3.602, 1.181, 22.836], [10.099, 4.964, 18.933], [3.733, 0.244, 16.284], [9.903, 5.986, 17.153], [5.354, 2.328, 22.41], [5.605, 7.038, 17.358], [6.956, 4.739, 19.236], [3.607, 8.872, 22.787], [0.131, 0.941, 17.491], [8.882, 2.063, 17.499], [1.855, 6.105, 21.019], [7.105, 6.431, 22.831], [0.317, 7.644, 18.202], [7.104, 4.99, 21.305], [1.854, 3.577, 20.824], [6.863, 2.136, 18.847], [5.357, 3.574, 20.823], [3.603, 10.24, 21.31], [8.227, 7.208, 17.818], [8.854, 8.825, 20.825], [8.851, 2.992, 15.524], [0.105, 6.431, 22.833], [5.352, 0.853, 21.021], [7.104, 1.182, 22.831], [0.151, 2.016, 15.735], [5.298, 8.64, 18.663], [3.934, 9.541, 14.76], [8.853, 2.328, 22.406], [3.605, 3.622, 22.781], [1.888, 10.171, 17.092], [1.856, 7.576, 22.411], [1.854, 0.854, 21.02], [0.103, 1.182, 22.834], [3.606, 6.429, 22.832], [3.772, 9.927, 18.97], [9.271, 7.178, 15.541], [3.865, 4.835, 19.194], [0.104, 10.242, 21.309], [3.604, 4.99, 21.305], [9.073, 8.735, 18.754], [2.765, 1.695, 15.292], [5.012, 3.052, 18.69], [3.976, 5.863, 17.551], [8.439, 4.488, 16.838], [10.103, 0.589, 13.68], [0.752, 2.215, 18.749], [5.355, 7.577, 22.407], [1.854, 2.328, 22.409], [0.103, 8.873, 22.784], [7.293, 7.793, 16.037], [3.422, 7.508, 18.643], [5.125, 1.409, 17.136], [8.854, 0.852, 21.019], [1.924, 8.838, 18.687], [5.352, 8.825, 20.822], [7.122, 0.727, 17.378], [7.106, 9.735, 19.147], [5.355, 6.102, 21.016], [0.21, 10.036, 19.214], [7.102, 8.873, 22.781], [2.218, 5.933, 16.604], [7.104, 3.624, 22.783], [1.238, 6.782, 14.354], [0.101, 3.624, 22.78], [0.104, 4.992, 21.306], [8.855, 7.577, 22.41], [8.855, 6.104, 21.019], [0.188, 4.738, 15.637], [8.488, 3.648, 18.768], [5.982, 9.471, 16.862], [4.603, 7.179, 13.819], [2.26, 4.134, 12.839], [9.232, 7.839, 13.774], [2.002, 2.542, 19.539], [1.114, 1.665, 14.215], [1.604, 7.421, 12.721], [7.787, 8.684, 11.678], [2.088, 2.014, 11.943], [2.672, 4.462, 14.405], [4.493, 4.02, 16.798], [6.843, 6.429, 14.733], [5.245, 2.308, 14.434], [7.755, 1.211, 15.476], [3.926, 3.245, 15.218], [7.974, 0.174, 14.244], [3.422, 2.152, 19.198], [1.246, 2.951, 12.896]]}, "structure_after_r2SCAN": {"cell_angstrom": [10.5, 10.5, 28.0], "elements": "O O O O O O Si O Si Si Si O O O O O Si Si Si O O O O O O Si Si Si O O O Si O O O O Si O O O O Si O O O O Si Si O O Si Si O O Si O O O O O Si Si Si Si O O O Si O O O Si O O Hf O O Hf Hf Hf O O O Hf O O O O Hf O O O Hf O O Hf O O O O Hf O Hf O O Hf O O O O O O Hf Hf Hf O Hf Hf O O O Hf Hf O Hf O O O Hf O Hf O O O O O O O O Hf Hf O O Hf O O Be Ga Be Ga Ga O Be O O O O O Ga Be O O", "tags": "010001100100101110101101100111011110100001101111011100001100000110101010222211121121122122122121222111221222211122111111122211121211212121222211111111111111111111", "positions_angstrom": [[2.609, 7.785, 8.202], [6.413, 6.39, 11.817], [5.663, 5.964, 8.419], [4.306, 8.141, 6.254], [8.296, 1.01, 6.09], [5.411, 9.362, 12.513], [5.826, 6.097, 13.295], [8.242, 5.737, 7.414], [5.286, 4.387, 8.352], [6.231, 3.103, 13.287], [10.488, 8.053, 6.368], [6.395, 3.799, 7.343], [2.175, 4.538, 9.637], [2.153, 3.563, 5.634], [5.189, 3.866, 9.848], [1.306, 9.749, 9.331], [1.193, 5.495, 10.549], [8.825, 5.439, 5.927], [1.279, 8.16, 9.002], [3.838, 4.085, 7.69], [4.478, 1.358, 9.843], [1.785, 5.49, 12.05], [0.274, 1.742, 5.923], [5.388, 4.549, 13.334], [6.518, 10.339, 10.315], [6.728, 1.001, 6.42], [0.624, 3.317, 6.168], [0.189, 10.281, 12.304], [7.846, 6.837, 9.681], [9.991, 0.134, 10.856], [6.477, 1.127, 8.048], [5.57, 0.364, 9.161], [7.757, 3.395, 13.731], [7.51, 0.494, 12.713], [3.3, 2.893, 11.627], [6.797, 8.0, 7.438], [0.897, 3.559, 9.272], [1.538, 8.068, 5.85], [9.853, 0.628, 8.118], [2.889, 5.972, 6.178], [6.051, 10.086, 5.996], [4.208, 8.629, 13.275], [1.004, 1.975, 9.729], [4.785, 4.361, 5.274], [0.207, 8.658, 12.662], [10.4, 4.521, 10.194], [4.706, 2.663, 10.81], [0.249, 0.493, 9.472], [9.567, 6.902, 5.63], [8.046, 9.051, 14.399], [6.798, 9.898, 11.848], [1.566, 5.31, 15.015], [9.976, 4.324, 5.598], [4.895, 9.647, 8.318], [7.15, 6.618, 8.231], [6.222, 2.207, 5.436], [1.676, 0.505, 12.31], [1.125, 7.114, 10.266], [7.487, 4.775, 5.164], [0.604, 3.731, 7.722], [3.409, 4.463, 6.156], [5.507, 8.925, 7.0], [6.265, 3.812, 5.723], [7.805, 7.044, 11.292], [2.964, 8.493, 12.259], [0.049, 7.833, 8.019], [8.928, 9.966, 17.059], [2.859, 7.511, 6.618], [9.047, 6.557, 12.221], [9.984, 9.557, 6.018], [5.968, 2.518, 11.794], [9.77, 0.587, 6.511], [8.804, 3.481, 20.565], [1.811, 8.732, 20.572], [7.054, 10.146, 21.05], [3.554, 1.086, 22.579], [10.088, 4.891, 18.713], [3.716, 0.1, 16.22], [9.957, 5.901, 16.916], [5.306, 2.233, 22.153], [5.51, 6.947, 17.082], [6.892, 4.654, 18.98], [3.56, 8.777, 22.53], [0.096, 0.864, 17.269], [8.879, 2.033, 17.257], [1.807, 6.01, 20.762], [7.057, 6.337, 22.574], [0.283, 7.572, 17.955], [7.056, 4.896, 21.049], [1.807, 3.482, 20.568], [6.863, 2.06, 18.6], [5.309, 3.479, 20.566], [3.555, 10.145, 21.054], [8.201, 7.126, 17.593], [8.806, 8.73, 20.568], [8.93, 3.004, 15.292], [0.058, 6.336, 22.577], [5.305, 0.759, 20.765], [7.056, 1.087, 22.575], [0.2, 1.96, 15.553], [5.315, 8.517, 18.367], [3.872, 9.369, 14.695], [8.805, 2.234, 22.15], [3.557, 3.528, 22.524], [1.754, 10.081, 16.832], [1.808, 7.481, 22.154], [1.806, 0.76, 20.764], [0.056, 1.088, 22.577], [3.558, 6.335, 22.575], [3.799, 9.821, 18.348], [9.305, 7.107, 15.354], [3.824, 4.73, 18.962], [0.056, 10.147, 21.053], [3.556, 4.896, 21.048], [9.017, 8.665, 18.509], [2.8, 1.573, 15.141], [5.007, 2.964, 18.446], [3.861, 5.779, 17.354], [8.452, 4.463, 16.613], [10.009, 0.473, 13.595], [0.735, 2.129, 18.524], [5.307, 7.482, 22.15], [1.806, 2.233, 22.152], [0.055, 8.778, 22.528], [7.305, 7.741, 15.813], [3.36, 7.403, 18.48], [5.134, 1.361, 16.878], [8.806, 0.757, 20.762], [1.849, 8.732, 18.401], [5.304, 8.73, 20.566], [7.127, 0.693, 17.078], [7.068, 9.639, 18.913], [5.307, 6.008, 20.76], [0.17, 9.941, 18.978], [7.054, 8.779, 22.525], [1.99, 5.672, 16.556], [7.056, 3.53, 22.526], [1.42, 6.752, 14.33], [0.053, 3.529, 22.524], [0.056, 4.897, 21.05], [8.807, 7.482, 22.153], [8.807, 6.009, 20.762], [0.105, 4.63, 15.271], [8.451, 3.594, 18.511], [6.062, 9.376, 16.603], [4.562, 7.059, 13.629], [2.278, 4.034, 12.721], [9.224, 7.783, 13.613], [1.993, 2.488, 19.268], [1.16, 1.555, 14.068], [1.654, 7.372, 12.667], [7.798, 8.626, 11.632], [2.021, 1.974, 11.813], [2.701, 4.346, 14.284], [4.494, 3.974, 16.597], [6.874, 6.41, 14.472], [5.322, 2.24, 14.295], [7.836, 1.19, 15.247], [3.955, 3.086, 15.077], [8.206, 0.164, 14.039], [3.403, 2.042, 18.938], [1.198, 2.895, 12.779]]}, "run_times": ["melt and quench of 2 cells with the learned potential PET-MAD, 64 runs (162 atoms): 2,162 to 5,181 s each on 4 vCPUs (AMD EPYC, Intel Xeon).", "r²SCAN relaxation, 127 runs (162 atoms): 99 to 544 s each on 16 vCPUs (AMD EPYC, Intel Xeon).", "HSE06 single point, 4 runs (162 atoms): 390 to 727 s each on 16 vCPUs (AMD EPYC, Intel Xeon)."]}